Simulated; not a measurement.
{"formula": "Nd3Si2S8Br", "space_group": "C2/c", "property": "large polarons", "method": {"name": "r²SCAN, by Fröhlich's model and Feynman's solution of it, from the band masses, the Born charges and the vibrations at Γ", "program": "our DFT code", "known_error": "In our tests on six simple semiconductors and halides, the electrons' coupling lay within 20% of the value that follows from measurements in five (listed by Devreese, arXiv:cond-mat/0004497) and was half of it in CuCl (whose measured phonon we took from memory), and holes, edges of d or f bands and compounds of Pb, Bi or Po weren't tested; none of those tests used our PAW files with 4f in the core."}, "notes": ["Spin–orbit coupling is left out. Where an edge is made of the levels of Br, other than s levels, it can change that carrier's mass severalfold, and the other values change with the mass.", "With 4f held in the core, the band edges are those of the other electrons, and the real crystal may have a 4f level between them.", "Masses are in electron masses, at the polar phonons' energy from each band edge, and α is the Fröhlich coupling. The model leaves out short-range forces, which can trap a carrier whatever its α.", "Here k is in the reciprocal vectors of the cell that is given.", "The remaining notes are on the crystal's structure and ground state.", "Nd is calculated as trivalent, with its 4f electrons held in the core, so their moment and levels are left out. Its PAW file is pslibrary's, regenerated with an added f projector that was set by agreement with VASP.", "The gap in r²SCAN is usually too narrow, but the 4f levels that are left out, above all Pr's and Tb's, can really lie inside a wide gap, and make the real one narrower still."], "caution": "Some of these results are doubtful; see the notes after them.", "structure": {"cell": {"a": 15.751, "b": 7.724, "c": 10.954, "beta": 97.38}, "sites": [["Nd", "4e", 0, 0.1098, 0.25], ["Nd", "8f", 0.1959, 0.3782, 0.6844], ["Si", "8f", 0.1599, 0.0343, 0.0299], ["S", "8f", 0.0666, 0.1566, 0.5485], ["S", "8f", 0.1454, 0.2485, 0.1446], ["S", "8f", 0.1483, 0.0944, 0.8403], ["S", "8f", 0.2165, 0.4289, 0.4151], ["Br", "4e", 0, 0.5053, 0.25]], "relaxed_in": "r²SCAN", "starting_structure": "a measured one from the Crystallography Open Database"}, "values": {"electron_frohlich_coupling": null, "electron_polaron_binding_meV": null, "electron_polaron_mass_m_e": null, "hole_frohlich_coupling": null, "hole_polaron_binding_meV": null, "hole_polaron_mass_m_e": null, "mean_longitudinal_polar_phonon_meV": 26}, "ground_state": {"method": "r²SCAN", "program": "our DFT code", "energy_above_hull_meV_per_atom": 0, "magnetic_order_without_4f_moments": "none"}, "notes_on_the_results": {"notes": ["ε∞ is 5.68 and ε₀ is 13.8, and 1/ε∞ − 1/ε₀, as a mean over directions, is 0.103. The longitudinal polar modes that screen most lie between 9 and 70 meV. One mean stands for them only roughly.", "Electrons, at a point near k = (0.17, 0, 0.44): the conductivity mass is 1.1, and α uses ⟨√m⟩² = 1.3. Summed over the polar modes, α is 2.84, and with a mean phonon of 25 meV the length √(ħ/2mω) is 10.9 Å. The polaron is bound by 75.1 meV, and its mass is 2.0. By direction and band, the masses run from about 0.88 to 4.7 or more, so one mass stands for them only roughly. None of these numbers for the electrons counts as a value, since their band is so far from a parabola that the fitted conductivity mass may be far too light, and since in r²SCAN another valley at Γ, or a flat stretch of the band, lies within 0.05 eV of their edge, and the model leaves that out.", "Holes, at Γ: the conductivity mass is 1.0, and α uses ⟨√m⟩² = 1.3. Summed over the polar modes, α is 2.83, and with a mean phonon of 26 meV the length √(ħ/2mω) is 10.6 Å. The polaron is bound by 76.2 meV, and its mass is 2.5. With the band's anisotropy, the coupling is taken to add to the polaron's mass as α = 3.91 would in a round band. By direction and band, the masses run from about 0.41 to 3.1 or more, so one mass stands for them only roughly. None of these numbers for the holes counts as a value, since in r²SCAN another valley at a point near k = (0.42, 0.46, 0.41), or a flat stretch of the band, lies within 0.05 eV of their edge, and the model leaves that out."]}, "run_times": {"this_property": ["Our DFT code, r²SCAN DFPT Γ-point phonons, permittivity and Born charges with their ground state (28 atoms, 18 k-points, 144-point k-mesh for the field's response in a reduced basis): 16 min on 16 vCPUs (AMD EPYC).", "Our DFT code, r²SCAN single point with band energies, 7 runs (28 atoms, 18 k-points): from 7 s (bands at 5 k-points) to 46 s (bands at 105 k-points) on 16 vCPUs, summing to 2.2 min.", "Our DFT code, r²SCAN single point with band energies (28 atoms, 18 k-points, bands at 1 k-point): 20 s on 4 vCPUs (Intel Xeon).", "Together these used 4.9 vCPU-hours."]}}